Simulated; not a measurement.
{"material": "amorphous Sb₃₀Te₇₀", "family": "selector and phase-change alloys", "design": {"base": "Te", "second": "Sb", "second_percent": 30, "third": null, "third_percent": 0, "fourth": null, "fourth_percent": 0}, "nominal_atomic_percent": {"Sb": 30.0, "Te": 70.0}, "method": "One cell of this glass, which learned potentials quenched from the melt and DFT then relaxed. One cell's values scatter about the glass's. The melts were cooled under a load, which was chosen to bring six trial glasses near their measured densities. So fast a quench leaves more disorder than a real glass has, and the composition may really crystallise or unmix. VASP then calculated the cells in r²SCAN+rVV10 at one k-point, without spin. A cell counts as relaxed if no force is over 0.15 eV/Å. A learned potential proposes how the ions follow a strain or a field, and directions in which it slides are pinned. That can leave one cell's modulus a fifth too high. The moduli are Voigt's averages, an upper bound. Neighbours are counted within 0.4 Å of the sum of their covalent radii but not across four-membered rings, and their means are over the atoms. The mean bond length averages each kind of bond's median. The formation energy is from the elements' crystals and molecules, whose runs had their own cutoff and k-meshes, with no correction. The electrons' responses are plain r²SCAN's. The spectrum is of independent electrons on a finer mesh, with the empty bands raised by HSE06's shift. Tauc's line is fitted where α is 100,000 to 400,000 per cm. The index is at 1550 nm, from that spectrum alone. The index leaves out the defects' absorption, below the Tauc gap or under 0.25 eV in r²SCAN. A nearly gapless cell's index can be a fifth from the others'.", "check_against_measurements": {"summary": "Against measurements on chalcogenide films and glasses, this method's mean error, and its root-mean-square error in a change, were: density 3% low and 4% (32 cases, and 1 with no value); Young's modulus 14% low and 20% (32 cases); index 7% high and 11% (18 cases); dielectric constant κ 4% high and 24% (8 cases, and 2 with no value); Tauc gap 22% low and 29% (27 cases). Over amorphous materials of all sorts, they were 1% high and 2% for 50 bond lengths, and 1% high and 13% for 53 coordination numbers. Between like materials the Tauc gap did no better than predicting no change. There were too few cases to judge dielectric constant κ. No formation energy or thermal conductivity was compared.", "properties": {"density": {"bar": "met", "least_change_taken_as_resolved": "10%"}, "Young's modulus": {"bar": "missed, with an error in a change of 20%, against a bar of 13% and 44% for predicting no change", "least_change_taken_as_resolved": "22%"}, "refractive index": {"bar": "missed, with an error in a change of 11%, against a bar of 3.5% and 22% for predicting no change", "least_change_taken_as_resolved": "13%"}, "mean bond length": {"bar": "missed, with an error in a change of 2.7% among films, against a bar of 2% and 22% for predicting no change", "least_change_taken_as_resolved": "4%"}, "mean coordination number": {"bar": "missed, with an error in a change of 13% (15% among films), against a bar of 10% and 69% for predicting no change", "least_change_taken_as_resolved": "17%"}}, "failed": {"Tauc gap, between like materials": "an error in a change of 29%, against a bar of 9% and 24% for predicting no change"}}, "atoms_in_the_cell": {"Sb": 30, "Te": 70}, "density_g_per_cm3": 5.903, "youngs_modulus_gpa": 20.847, "mean_coordination": 2.56, "mean_bond_length_angstrom": 2.892, "formation_energy_ev_per_atom": 0.026, "bulk_modulus_gpa": 19.478, "shear_modulus_gpa": 7.887, "failures": [], "structure_from_the_learned_potential": {"cubic_cell_side_angstrom": 15.005, "positions_angstrom": {"Sb": [[8.905, 14.2, 3.868], [14.287, 2.967, 0.109], [3.471, 4.945, 14.95], [10.052, 8.392, 12.374], [9.598, 8.267, 7.658], [11.062, 1.694, 6.707], [10.353, 9.842, 4.213], [3.012, 6.758, 11.397], [12.693, 5.349, 7.708], [5.843, 5.47, 6.169], [10.472, 3.941, 11.101], [14.364, 8.813, 11.929], [13.711, 13.738, 1.145], [3.938, 14.403, 5.21], [4.605, 0.688, 14.414], [3.265, 10.332, 1.219], [8.268, 13.077, 11.078], [4.922, 3.77, 9.754], [12.386, 11.374, 9.077], [0.852, 14.694, 10.007], [2.443, 8.936, 4.882], [3.916, 13.212, 11.217], [13.934, 9.348, 2.214], [7.385, 0.926, 7.987], [0.739, 2.019, 6.841], [9.506, 5.39, 0.09], [11.402, 15.004, 12.985], [1.391, 10.193, 9.043], [6.046, 10.954, 4.682], [10.706, 1.877, 1.896]], "Te": [[9.781, 14.341, 9.042], [8.612, 5.924, 12.011], [8.169, 9.955, 10.237], [8.482, 11.476, 2.794], [13.646, 5.266, 1.725], [14.689, 11.512, 10.984], [6.547, 0.188, 1.95], [11.622, 14.412, 5.103], [3.719, 11.17, 6.661], [4.868, 8.577, 3.369], [5.121, 2.757, 7.044], [11.083, 12.264, 11.927], [4.629, 12.737, 2.936], [7.715, 8.026, 5.531], [5.912, 4.462, 2.135], [12.684, 11.354, 3.758], [1.331, 11.029, 3.247], [2.216, 14.995, 0.794], [11.055, 4.838, 2.612], [2.035, 3.832, 5.097], [11.143, 8.38, 1.448], [4.681, 8.83, 7.967], [1.95, 2.832, 1.465], [8.674, 2.176, 5.261], [7.827, 0.5, 12.742], [5.171, 3.703, 13.088], [11.148, 10.573, 14.568], [5.474, 9.551, 13.838], [14.411, 7.401, 4.514], [10.042, 4.623, 8.38], [1.274, 0.144, 4.415], [2.843, 0.565, 8.231], [1.019, 4.066, 8.981], [7.393, 6.931, 1.434], [9.995, 10.971, 6.914], [6.371, 6.096, 8.876], [12.99, 3.448, 5.587], [12.117, 1.069, 10.208], [10.875, 13.94, 0.843], [7.432, 2.571, 10.452], [14.32, 10.233, 7.123], [11.631, 7.217, 5.82], [3.472, 0.933, 11.76], [5.062, 1.667, 3.808], [7.856, 3.044, 0.712], [1.734, 6.702, 2.967], [7.157, 13.613, 5.995], [12.954, 5.225, 11.551], [0.354, 12.924, 6.118], [5.428, 9.705, 10.535], [11.239, 2.844, 14.282], [8.092, 9.273, 14.794], [5.357, 6.634, 13.28], [1.934, 12.222, 14.397], [7.938, 13.232, 14.55], [1.723, 8.054, 0.402], [5.108, 12.88, 13.946], [13.772, 14.299, 7.998], [13.539, 1.506, 2.433], [14.197, 14.888, 13.592], [11.971, 8.627, 10.051], [2.407, 9.312, 12.522], [14.76, 2.196, 10.893], [8.51, 5.093, 5.171], [1.307, 5.198, 12.987], [0.532, 7.519, 9.592], [5.92, 13.52, 9.227], [12.198, 6.844, 13.766], [2.471, 5.84, 6.963], [13.957, 11.047, 14.65]]}}, "structure_relaxed_by_dft": {"cubic_cell_side_angstrom": 15.241, "positions_angstrom": {"Sb": [[9.057, 14.726, 4.034], [14.911, 3.071, 0.224], [3.661, 5.167, 14.784], [10.14, 8.43, 12.518], [10.076, 8.482, 7.861], [11.259, 1.731, 6.832], [10.581, 10.129, 4.223], [3.098, 7.055, 11.428], [12.996, 5.508, 7.596], [5.143, 5.64, 6.428], [10.679, 4.001, 11.095], [14.79, 9.098, 12.349], [13.705, 14.008, 0.967], [4.029, 14.716, 5.37], [4.135, 0.626, 14.871], [3.469, 10.198, 1.499], [8.363, 13.376, 11.028], [4.939, 3.666, 10.13], [12.672, 11.478, 9.263], [0.923, 14.884, 10.006], [2.43, 9.476, 5.368], [3.848, 13.454, 11.492], [14.211, 9.481, 2.257], [7.353, 0.941, 8.006], [0.631, 2.103, 6.892], [10.06, 5.167, 15.198], [11.529, 15.128, 12.998], [1.377, 10.382, 9.123], [6.466, 11.385, 4.452], [11.028, 1.932, 1.825]], "Te": [[9.825, 14.808, 8.959], [8.819, 5.939, 11.947], [8.323, 10.177, 10.384], [8.847, 11.866, 2.716], [14.245, 5.322, 1.959], [15.003, 11.681, 11.187], [6.416, 0.263, 1.86], [11.748, 14.702, 5.101], [4.1, 11.489, 6.778], [4.53, 8.435, 3.801], [5.022, 2.867, 7.031], [11.211, 12.43, 12.045], [4.776, 13.16, 2.917], [7.85, 8.487, 6.058], [6.169, 4.808, 1.917], [12.99, 11.536, 3.809], [1.477, 11.227, 3.307], [1.99, 14.623, 0.932], [11.194, 4.793, 2.565], [1.905, 4.0, 5.163], [11.438, 8.569, 1.524], [4.715, 9.137, 8.349], [2.353, 2.734, 1.284], [8.761, 2.154, 5.561], [7.951, 0.448, 12.826], [5.515, 3.769, 13.017], [11.281, 10.605, 14.615], [5.856, 9.493, 14.429], [14.844, 7.612, 4.504], [10.38, 4.725, 8.357], [1.364, 0.121, 4.512], [2.838, 0.769, 8.283], [0.832, 4.094, 9.096], [7.795, 6.918, 2.559], [10.395, 11.174, 7.077], [6.029, 6.149, 9.072], [13.143, 3.513, 5.564], [12.39, 1.084, 10.277], [10.932, 14.245, 0.645], [7.578, 2.607, 10.316], [14.516, 10.394, 7.249], [11.838, 7.419, 5.796], [3.104, 0.841, 12.091], [5.386, 1.736, 4.254], [7.685, 2.763, 0.703], [1.587, 6.447, 2.767], [7.447, 13.533, 6.072], [13.112, 5.28, 11.87], [0.397, 13.169, 6.152], [5.607, 9.982, 10.821], [11.598, 2.891, 14.442], [8.311, 8.601, 0.148], [5.594, 6.833, 13.365], [1.914, 12.131, 14.824], [7.812, 13.301, 14.317], [1.839, 8.068, 0.429], [5.029, 13.004, 14.161], [13.963, 14.514, 8.024], [13.844, 1.492, 2.372], [14.312, 15.132, 13.683], [12.276, 8.724, 10.376], [2.526, 9.484, 12.83], [14.977, 2.099, 10.978], [8.04, 5.792, 5.489], [1.493, 5.292, 12.943], [0.531, 7.747, 9.907], [5.823, 13.793, 9.482], [12.226, 6.851, 14.116], [2.044, 6.022, 7.091], [14.037, 11.178, 14.777]]}}, "run_times": ["melt and quench on a learned NEP in LAMMPS, and an anneal on PET-MAD-S 1.6, 6 runs (100 atoms): 824 to 1,318 s each on 4 vCPUs (AMD EPYC).", "r²SCAN+rVV10 relaxation in VASP, 6 runs (100 atoms): 914 to 2,925 s each on 16 vCPUs (AMD EPYC, Intel Xeon).", "r²SCAN response to a field in VASP, with no result, 3 runs: 72 to 113 s each on 16 vCPUs (AMD EPYC, Intel Xeon).", "r²SCAN+rVV10 elastic constants in VASP, 6 runs (100 atoms): 934 to 2,291 s each on 16 vCPUs (AMD EPYC).", "HSE06 levels in VASP, 4 runs (100 atoms): 179 to 279 s each on 16 vCPUs (AMD EPYC).", "r²SCAN optical spectrum in VASP, 4 runs (100 atoms): 511 to 760 s each on 16 vCPUs (AMD EPYC, Intel Xeon).", "r²SCAN response to a field in VASP (100 atoms): 11,767 s on 16 vCPUs (AMD EPYC)."]}